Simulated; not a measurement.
{"formula": "Mg(NO3)3", "space_group": "Cc", "property": "surface energy and work function", "of": {"face": "(1 0 0)", "terminations": ["O, with N at 0.84 Å beneath it as cut", "O, with N at 1.04 Å beneath it as cut"]}, "method": {"name": "r²SCAN on a slab", "program": "dft", "known_error": "In our r²SCAN tests on four faces of Fe and Ni, work functions were 0.25 to 1.0 eV too low, and Fe's mean surface energy matched measurement; other magnets' are untested."}, "notes": ["The slab was started in the crystal's magnetic order, and no other was tried at the face.", "The surface stress is rough: in our test on one face of a metal, it went from 0.8 to 1.9 N/m with the mesh and the thickness.", "The cut breaks 3.3 Mg–O (2.06 Å) bonds per nm², for the two new faces together.", "The slab's two sides differ, so its energy and stress are their means, and any pair of numbers is in the order of the terminations.", "The slab is bare and stoichiometric. A learned potential (PET-OMat) chose its cut and starting positions, from which r²SCAN relaxed it, with its middle held. A reconstruction may have been missed, and no other thickness was tried.", "The remaining notes are on the crystal's structure and ground state.", "r²SCAN can give a metal moments that are too large, or that the real one lacks, and can choose the wrong order."], "caution": "Some of these results are doubtful; see the notes after them.", "values": {"mean_surface_energy_J_per_m2": 0.1, "work_function_eV": [8.25, 7.81], "mean_tensile_surface_stress_averaged_over_directions_N_per_m": 0.2, "outer_atoms_move_out_from_slab_middle_A": [{"O": 0.68}, {"O": -0.07}]}, "structure": {"cell": {"a": 13.819, "b": 6.774, "c": 8.842, "beta": 122.26}, "sites": [["Mg", "4a", 0, 0.2199, 0], ["N", "4a", 0.0671, 0.1684, 0.7185], ["N", "4a", 0.2491, 0.3878, 0.2039], ["N", "4a", 0.432, 0.0399, 0.7252], ["O", "4a", 0.0256, 0.1051, 0.8052], ["O", "4a", 0.0565, 0.0692, 0.5924], ["O", "4a", 0.1179, 0.3276, 0.7572], ["O", "4a", 0.1736, 0.2707, 0.1828], ["O", "4a", 0.2382, 0.5094, 0.582], ["O", "4a", 0.3382, 0.4017, 0.3563], ["O", "4a", 0.3603, 0.0629, 0.1023], ["O", "4a", 0.4681, 0.0029, 0.3857], ["O", "4a", 0.4718, 0.1928, 0.6979]], "relaxed_in": "r²SCAN", "starting_structure": "a calculated one from the Alexandria database", "slab": {"atoms": 52, "thickness_A": 11.7, "surface_cell": {"a": 6.77, "b": 8.84, "gamma": 90.0}}}, "ground_state": {"method": "r²SCAN", "program": "dft", "energy_above_hull_meV_per_atom": 94, "magnetic_order": "ferromagnetic", "kind_of_order_is_decided_in_this_method": false}, "notes_on_the_results": {"notes": ["Relaxing moves O atoms by up to 1.4 Å, so the values are of a face that has rearranged, and may no longer end as it was cut.", "The surface energy is so low that long-range dispersion forces, which r²SCAN lacks, may add much to it.", "The atoms of so soft a crystal can stay where the learned potential left them, with forces under the limit, so the outer atoms' moves are unsure.", "Another cut of this face gives 0.056 J/m², as the mean of its two sides.", "The remaining notes are on the crystal's structure and ground state.", "The magnetic order is undecided, since a rougher run with opposed spins, which are slight within the atomic spheres, ended near or below parallel spins and wasn't followed up.", "The ground state's Fermi level lies about 0.1 eV below a gap of about 3.6 eV, with 2 holes between them for every 26 atoms. The crystal's carriers and moments are those of holes in its anions' p bands. A functional without exact exchange spreads such holes too far, and so can a hybrid on the same symmetric structure. A real crystal would probably trap them, on single anions or in bonds between two, and not be a magnetic metal."]}, "run_times": {"this_property": ["The learned potential PET-OMat, first guess at the structure, which DFT may not use (26 atoms): 14 s on 4 vCPUs (Intel Xeon).", "The learned potential PET-OMat, screening and relaxations of candidate slabs, 4 runs: from 1.9 min (at most 96 atoms, 1 face) to 7.1 min (at most 96 atoms, 10 faces) on 16 vCPUs (AMD EPYC), summing to 18 min.", "r²SCAN relaxation in a fixed cell, 6 runs (52 atoms, 30 k-points, spin-polarised, cell with vacuum): from 4.0 min (13 steps) to 21 min (12 steps) on 16 vCPUs, summing to 53 min.", "r²SCAN single point, 9 runs (spin-polarised): from 1.7 min to 6.1 min (both of those: 52 atoms, 56 k-points, cell with vacuum) on 16 vCPUs, summing to 37 min.", "Together these used 29 vCPU-hours.", "These runs were for 6 cuts of its faces together."]}}